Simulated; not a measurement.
{"formula": "CaAl2SiO6", "space_group": "Cc", "property": "lattice thermal conductivity", "of": {"temperature_K": 600}, "method": {"name": "the phonons' Boltzmann equation with three-phonon, four-phonon and isotope scattering, and wave-like tunnelling between branches, on forces from r²SCAN", "program": "The DFT code, phono3py 4.13 and FourPhonon 1.3, with our own scripts for the force constants", "known_error": "In our test of r²SCAN near 300 K on 44 crystals that are bonded in three dimensions, it lay typically 13% above single crystals' measured values and 50% above polycrystals', and one in ten was off by a factor of 2."}, "notes": ["The crystal is taken as perfectly ordered, and any mixing of its elements on one kind of site, as in a solid solution, would usually lower the conductivity, and greatly if their masses differ widely.", "The conductivity is a mean over directions, for the perfect lattice as it is at 0 K, whether or not that survives to this temperature.", "The force constants were fitted to the forces in 142 randomly displaced supercells, with Born charges found by perturbation theory with r²SCAN.", "The strongest bonds set the cubic forces' share, which says little of a loosely held atom.", "The carriers' medians are weighted by the heat that each mode carries, and that of the free path needn't be the product of the other two. These medians follow whichever modes still carry the heat, so more scattering can raise them.", "Branches are counted from the lowest at each wavevector.", "The phonons' mesh has 350 wavevectors, and a listed mode's share of the heat is that of all its equivalent wavevectors together. The modes nearest Γ also stand for the longer waves that the mesh misses, so their shares, and those of the lowest frequencies, depend on the mesh.", "Tunnelling between branches is in the conductivity, and is left out of the shares of the heat and of the medians.", "The grains' walls are taken to scatter every phonon. The values by axis within one grain have the bulk crystal's tunnelling.", "An element's sites are numbered in the order in which the structure lists them.", "Wavevectors q are in the reciprocal axes of the conventional cell.", "The remaining notes are on the crystal's structure and ground state.", "The gap in r²SCAN is typically 20 to 30% too narrow, by our tests."], "caution": "The crystal's structure or ground state is in some doubt; see the notes after the results.", "values": {"conductivity_W_per_m_K": 4.5, "conductivity_by_axis_W_per_m_K": {"a": 4.1, "b": 4.3, "c": 4.9}, "principal_conductivities_W_per_m_K": [4.1, 4.3, 5.0], "isotopically_pure_conductivity_W_per_m_K": 4.5, "conductivity_in_100_nm_grains_W_per_m_K": 3.8, "conductivity_by_axis_within_one_100_nm_grain_W_per_m_K": {"a": 3.4, "b": 3.5, "c": 4.3}, "frequency_below_which_heat_is_carried_in_100_nm_grains_cm-1": {"50%": 107, "90%": 385}, "percent_of_heat_by_the_lowest_three_branches_in_100_nm_grains": 70, "lattice_thermal_diffusivity_mm2_per_s": 1.3, "isochoric_heat_capacity_MJ_per_m3_K": 3.46, "heat_carriers": {"median_free_path_nm": 16, "median_speed_km_per_s": 4.7, "median_lifetime_ps": 3.0, "percent_of_heat_capacity_that_carries_half_the_heat": 0.58}, "frequency_below_which_heat_is_carried_cm-1": {"50%": 94, "90%": 338}, "percent_of_heat_by_frequency_cm-1": {"0 to 100": 53, "100 to 200": 29, "200 to 300": 6, "300 to 400": 5, "400 to 500": 2, "500 to 600": 2, "over 600": 4}, "percent_of_heat_by_branch": {"1": 24, "2": 28, "3": 23, "4": 2, "5": 1, "6": 1, "7 to 60": 20}, "modes_that_carry_the_most_heat": [{"branch": 3, "at": "q = (1/5, 0, 0)", "equivalent_wavevectors": 2, "frequency_cm-1": 64, "speed_km_per_s": 8.7, "lifetime_ps": 13, "percent_of_heat": 4.9}, {"branch": 3, "at": "q = (0, 1/5, 0)", "equivalent_wavevectors": 2, "frequency_cm-1": 66, "speed_km_per_s": 8.5, "lifetime_ps": 8.7, "percent_of_heat": 3.5}, {"branch": 2, "at": "q = (0, 1/5, 0)", "equivalent_wavevectors": 2, "frequency_cm-1": 44, "speed_km_per_s": 5.5, "lifetime_ps": 19, "percent_of_heat": 3.3}, {"branch": 3, "at": "q = (1/5, 1/5, 0)", "equivalent_wavevectors": 4, "frequency_cm-1": 94, "speed_km_per_s": 8.3, "lifetime_ps": 3.5, "percent_of_heat": 2.3}, {"branch": 2, "at": "q = (0, 0, 1/7)", "equivalent_wavevectors": 2, "frequency_cm-1": 52, "speed_km_per_s": 5.4, "lifetime_ps": 10, "percent_of_heat": 2.0}, {"branch": 2, "at": "q = (1/5, 1/5, 0)", "equivalent_wavevectors": 4, "frequency_cm-1": 52, "speed_km_per_s": 4.8, "lifetime_ps": 9.1, "percent_of_heat": 2.0}, {"branch": 1, "at": "q = (1/5, 1/5, −1/7)", "equivalent_wavevectors": 4, "frequency_cm-1": 60, "speed_km_per_s": 4.5, "lifetime_ps": 9.6, "percent_of_heat": 1.9}, {"branch": 1, "at": "q = (1/5, 1/5, 0)", "equivalent_wavevectors": 4, "frequency_cm-1": 51, "speed_km_per_s": 4.8, "lifetime_ps": 8.5, "percent_of_heat": 1.9}], "heat_capacity_weighted_anharmonic_linewidth_percent_of_frequency": 2.8, "cubic_forces_at_classical_thermal_displacements_percent_of_harmonic": 18, "four_phonon_percent_of_heat_carrying_phonons_scattering": 8, "tunnelling_percent_of_conductivity": 23}, "structure": {"cell": {"a": 9.631, "b": 8.631, "c": 5.268, "beta": 105.91}, "sites": [["Ca", "4a", 0, 0.1866, 0], ["Al", "4a", 0.0081, 0.4107, 0.5208], ["Al", "4a", 0.2972, 0.402, 0.9695], ["Si", "4a", 0.2223, 0.0963, 0.5418], ["O", "4a", 0.1065, 0.4266, 0.8833], ["O", "4a", 0.1402, 0.2576, 0.4626], ["O", "4a", 0.1626, 0.0111, 0.7714], ["O", "4a", 0.3737, 0.4742, 0.7329], ["O", "4a", 0.3719, 0.2226, 0.0802], ["O", "4a", 0.3973, 0.0898, 0.634]], "relaxed_in": "r²SCAN", "starting_structure": "a calculated one from the Materials Project"}, "ground_state": {"method": "r²SCAN", "program": "dft", "energy_above_hull_meV_per_atom": 56, "magnetic_order": "none"}, "notes_on_the_results": {"notes": ["The direction of the lowest principal value lies 9° from a.", "The conductivity would be 7% higher without four-phonon scattering, and unchanged in the relaxation-time approximation.", "Our own correction for the longest sound waves, which phono3py's mesh samples poorly, gives 13% of the conductivity.", "Tunnelling isn't calculated again for the mean values without four-phonon scattering, with one isotope of each element and in grains, but is held at 1.0 W/(m K).", "By the fitted force constants, the lowest optical mode at Γ is 142 cm⁻¹, with 69% of its kinetic energy on Ca, 13% on O and 10% on Al; and the lowest mode of the waves that double the cell, at q = (1/2, 1/2, 0), is 106 cm⁻¹, with 35% of its kinetic energy on O, 28% on Ca, 25% on Al (15% on Al1 and 10% on Al2) and 12% on Si.", "A separate calculation of its harmonic spectrum, by frozen waves, found no imaginary mode at its own wavevectors.", "The remaining notes are on the crystal's structure and ground state.", "Another structure of this formula, one from the Materials Project in space group C2, lies 36 meV per atom below the crystal."]}, "run_times": {"this_property": ["Drawing of randomly displaced supercells: 4 s on 4 vCPUs (AMD EPYC).", "r²SCAN single point, 124 runs: from 6 s (60 atoms, 2×2×2 k-mesh) to 21 s (100 atoms, 2×2×2 k-mesh) on 16 vCPUs (AMD EPYC), summing to 24 min.", "r²SCAN single point, 22 runs: from 15 s (60 atoms, 6 k-points) to 27 s (100 atoms, 2 k-points) on 4 vCPUs (AMD EPYC), summing to 7.8 min.", "r²SCAN DFPT permittivity and Born charges with their ground state (20 atoms, 45 k-points, further k-points of its own for the field's response): 16 s on 16 vCPUs (AMD EPYC).", "phono3py and FourPhonon, phonon Boltzmann transport with three-phonon scattering and randomly sampled four-phonon processes, after a fit of force constants to given forces (20 atoms, 350 three-phonon q-points): 9.5 min on 16 vCPUs (AMD EPYC).", "Together these used 9.5 vCPU-hours."]}}